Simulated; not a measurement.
{"formula": "La4SiAs2", "space_group": "I-42d", "property": "surface energy and work function", "of": {"face": "(2 1 1)", "terminations": ["2 La, with 2 La at 0.49 Å and SiAs at 0.97 Å beneath it as cut", "2 La, with 2 As at 1.01 Å beneath it as cut"]}, "method": {"name": "r²SCAN+rVV10 on a slab", "program": "dft", "known_error": "In our r²SCAN tests, work functions were 0.2 eV too low on average and up to 0.7 (37 faces of 16 crystals), and five elements' mean surface energies within 21% of measurement; compounds' are untested."}, "notes": ["The surface stress is rough: in our test on one face of a metal, it went from 0.8 to 1.9 N/m with the mesh and the thickness.", "The slab's two sides differ, so its energy and stress are their means, and any pair of numbers is in the order of the terminations.", "The slab is bare and stoichiometric. A learned potential (PET-OMat) chose its cut and starting positions, from which r²SCAN+rVV10 relaxed it, with its middle held. A reconstruction may have been missed, and no other thickness was tried."], "structure": {"cell": {"a": 9.215, "c": 9.225}, "sites": [["La", "16e", 0.0662, 0.1828, 0.3056], ["Si", "4a", 0, 0, 0], ["As", "8d", 0.3753, 0.25, 0.125]], "relaxed_in": "r²SCAN+rVV10", "starting_structure": "a guess, made by putting other elements into another crystal's structure, and relaxing or resizing it with learned potentials", "slab": {"atoms": 42, "thickness_A": 11.3, "surface_cell": {"a": 7.98, "b": 13.04, "gamma": 89.9}}}, "values": {"mean_surface_energy_J_per_m2": 1.09, "work_function_eV": [2.3, 1.92], "mean_tensile_surface_stress_averaged_over_directions_N_per_m": 0.7, "outer_atoms_move_out_from_slab_middle_A": [{"La": {"least": -0.33, "greatest": -0.18}}, {"La": -0.22}]}, "ground_state": {"method": "r²SCAN+rVV10", "program": "dft", "energy_above_hull_meV_per_atom": 13, "magnetic_order": "none"}, "notes_on_the_results": {"notes": ["The cut breaks 13.4 La–As (3.03 to 3.36 Å), 13.4 La–La (3.56 to 3.99 Å) and 5.8 La–Si (3.03 to 3.34 Å) bonds per nm², for the two new faces together.", "Another cut of this face gives 1.14 J/m², as the mean of its two sides."]}, "run_times": {"this_property": ["The learned potential PET-OMat, first guess at the structure, which DFT may not use (14 atoms): 10 s on 4 vCPUs (AMD EPYC).", "The learned potential PET-OMat, screening and relaxations of candidate slabs, 3 runs (at most 112 atoms): from 40 s (1 face) to 4.3 min (12 faces) on 16 vCPUs, summing to 6.0 min.", "r²SCAN+rVV10 relaxation in a fixed cell, 6 runs (cell with vacuum): from 59 s (28 atoms, 25 k-points, 6 steps) to 8.8 min (56 atoms, 15 k-points, 7 steps) on 16 vCPUs, summing to 22 min.", "r²SCAN+rVV10 single point, 11 runs: from 34 s (14 atoms, 490 k-points) to 6.4 min (56 atoms, 28 k-points, cell with vacuum) on 16 vCPUs, summing to 29 min.", "Together these used 15 vCPU-hours.", "These runs were for 6 cuts of its faces together."]}}